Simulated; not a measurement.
{"formula": "Zr5Ga2Sn", "space_group": "I4/mcm", "property": "magnetic ground state among collinear orders", "method": {"name": "r²SCAN", "program": "dft", "known_error": "On metals with no moment on V to Ni or in an f shell in our tests, it told rightly whether a magnet has a net moment or is an antiferromagnet in 4 of 7, gave moments to 7 of 18 that have no magnetic order, and made weak magnets' moments several times too large. Its competing phases and elements may have used any of our builds. Put on one zero, their energies agreed within 0.13 meV per atom in nine of ten, but about one magnetic run in fifty ended in another state."}, "notes": ["The moments are spins alone, and a site's is that within a sphere whose radius is about 0.4 of its atom's shortest bond.", "A label such as Zr1 counts that element's sites, in the structure's order.", "The values with spin–orbit coupling rest on a further run, with no atom moved and the spins started along c. All the others leave it out.", "r²SCAN can give a metal moments that are too large, or that the real one lacks, and can choose the wrong order."], "caution": "Some of these results are doubtful; see the notes after them.", "values": {"magnetic_order": "ferromagnetic", "kind_of_order_is_decided_in_this_method": true, "net_moment_μB_per_formula_unit": 3.82, "magnetisation_T": 0.26, "site_moments_μB": {"Zr1": 0.62, "Zr2": 0.37, "Ga": -0.04, "Sn": -0.07}, "spin_polarisation_at_fermi_level_percent": -16, "with_spin_orbit": {"sizes_of_spin_moments_μB": {"Zr": {"from": 0.37, "to": 0.63}}, "net_spin_moment_μB_per_formula_unit": 3.82}, "without_it_on_the_same_k_points": {"sizes_of_spin_moments_μB": {"Zr": {"from": 0.37, "to": 0.62}}, "net_spin_moment_μB_per_formula_unit": 3.82}, "list_of_orders": [{"order": "parallel spins", "energy_meV_per_magnetic_atom": 0}, {"order": "spins opposed in all of the Zr2–Zr2 pairs at 3.61 Å (0.3 μB on only 4/5 of the Zr)", "energy_meV_per_magnetic_atom": 9.1}, {"order": "spins opposed in 1/4 of the Zr1–Zr2 pairs at 3.30 Å, 1/4 of the Zr2–Zr2 pairs at 3.61 Å and half of the Zr1–Zr1 pairs at 6.42 Å", "energy_meV_per_magnetic_atom": 9.6}]}, "structure": {"cell": {"a": 7.28, "c": 12.849}, "sites": [["Zr", "4c", 0, 0, 0], ["Zr", "16l", 0.166, 0.666, 0.1458], ["Ga", "8h", 0.3696, 0.8696, 0], ["Sn", "4a", 0, 0, 0.25]], "relaxed_in": "r²SCAN", "starting_structure": "a calculated one from the Alexandria database"}, "ground_state": {"method": "r²SCAN", "program": "dft", "energy_above_hull_meV_per_atom": 19}, "notes_on_the_results": {"notes": ["By their coarse meshes of k-points, the list's energies can be several meV off.", "The polarisation is averaged over about 0.1 eV, and is negative since it favours the minority spin.", "This is the lowest state found from 17 collinear starts. The list's distances and energies, per Zr, are from rougher runs with fewer k-points, on the structure relaxed from parallel spins. With the two compared states relaxed and with the full k-points, the best other state lies 5.5 meV per Zr higher. The list leaves out further states, from +14.2 up."]}}